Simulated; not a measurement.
{"formula": "Li4NiSi2O7", "space_group": "P1", "property": "band gap", "method": {"name": "HSE06, without phonons or spin–orbit coupling", "program": "dft", "known_error": "In our tests on 44 magnetic insulators of 3d metals, HSE06 missed the measured gap, mostly an edge of absorption, by 0.7 eV on average, and was usually too wide."}, "notes": ["Whether the gap is direct is judged in the zone of the magnetic cell, which is twice as large as the crystal's primitive cell and folds its bands.", "Excitations within a partly filled d shell can absorb light far below this gap.", "The remaining notes are on the crystal's structure and ground state.", "r²SCAN+U can choose the wrong magnetic order, or give one to a crystal that really has none."], "values": {"band_gap_eV": 4.71, "gap_type": "indirect", "least_direct_gap_eV": 4.75, "sizes_of_the_largest_moments_within_atomic_spheres_μB": {"Ni": 1.67}}, "structure": {"cell": {"a": 4.449, "b": 5.204, "c": 6.704, "alpha": 98.72, "beta": 91.49, "gamma": 114.73}, "sites": [["Li", "1a", 0, 0, 0], ["Li", "1a", 0.1281, 0.2699, 0.4215], ["Li", "1a", 0.4226, 0.863, 0.2958], ["Li", "1a", 0.5796, 0.1521, 0.7072], ["Ni", "1a", 0.3083, 0.6005, 0.8651], ["Si", "1a", 0.7204, 0.4146, 0.1417], ["Si", "1a", 0.8801, 0.7164, 0.5647], ["O", "1a", 0.0538, 0.6701, 0.0839], ["O", "1a", 0.2047, 0.9735, 0.5101], ["O", "1a", 0.4215, 0.3052, 0.9596], ["O", "1a", 0.6057, 0.5627, 0.353], ["O", "1a", 0.7005, 0.834, 0.7406], ["O", "1a", 0.7855, 0.1502, 0.195], ["O", "1a", 0.9644, 0.4627, 0.6315]], "relaxed_in": "r²SCAN+U (U = 2.4 eV on Ni)", "starting_structure": "a calculated one from the Materials Project"}, "ground_state": {"method": "r²SCAN+U", "program": "dft", "energy_above_hull_meV_per_atom": 45, "band_gap_eV": 3.52, "magnetic_order": "antiferromagnetic"}, "notes_on_the_results": {"notes": ["The remaining notes are on the crystal's structure and ground state.", "Another structure of this formula, one from the Materials Project in space group Cc, lies 9 meV per atom below the crystal."]}, "run_times": {"this_property": ["HSE06 single point with band energies (28 atoms, 24 k-points, bands at 5 k-points, spin-polarised): 71 s on 16 vCPUs (Intel Xeon)."]}}